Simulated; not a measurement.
{"material": "amorphous Si₃₈Zr₃₆La₂₆ oxide", "nominal_atomic_percent": {"La": 9.06, "O": 65.16, "Si": 13.24, "Zr": 12.54}, "how_its_cells_were_made": "The learned potential PET-MAD-S 1.6 cooled 6 melts of about 100 atoms (starting temperature 3800 to 4400 K) at 83 to 97 K/ps, with its pressure corrected to DFT's, to 45% of their starting temperature, and then to 300 K in a few ps. VASP, in r²SCAN+rVV10 without spin, then relaxed each glass's atoms and volume at 0 K. Springs kept the hot anions from pairing. So fast a quench leaves more disorder than a real glass has, and the composition may really crystallise or unmix.", "cell": "Number 4 of 6. One cell's values scatter about the glass's.", "atoms_in_the_cell": {"La": 8, "O": 64, "Si": 13, "Zr": 13}, "structure": {"method": "A learned potential's quench, last relaxed in r²SCAN+rVV10 by our DFT code.", "cubic_cell_side_angstrom": 10.959, "positions_angstrom": {"La": [[1.81, 8.26, 9.51], [8.89, 4.63, 6.18], [4.73, 4.79, 0.01], [1.03, 7.32, 5.16], [1.31, 3.48, 5.09], [7.18, 6.84, 2.73], [2.1, 1.48, 9.55], [7.17, 10.35, 7.66]], "O": [[0.36, 10.64, 8.96], [6.12, 8.98, 3.31], [3.29, 7.75, 3.26], [9.38, 4.46, 10.33], [2.25, 3.07, 7.64], [6.74, 3.93, 9.61], [6.64, 5.79, 0.69], [3.22, 0.7, 7.51], [9.08, 1.66, 1.08], [10.76, 2.16, 9.91], [4.95, 6.93, 5.76], [8.97, 2.07, 5.55], [5.4, 3.05, 4.22], [0.58, 8.78, 3.09], [2.79, 5.95, 9.75], [7.6, 10.11, 0.97], [0.6, 1.18, 5.71], [9.61, 6.28, 2.53], [0.64, 7.18, 0.3], [5.85, 1.24, 6.88], [4.47, 2.67, 9.28], [1.09, 9.6, 6.59], [9.67, 10.74, 6.77], [2.78, 10.22, 10.11], [2.99, 5.78, 1.47], [8.9, 9.79, 9.66], [9.94, 0.11, 3.97], [3.59, 2.31, 2.46], [6.76, 8.65, 9.7], [7.54, 1.5, 3.14], [1.04, 2.16, 3.0], [9.83, 6.97, 5.9], [3.29, 1.98, 5.17], [4.89, 5.61, 3.24], [3.7, 9.28, 5.65], [7.46, 10.81, 5.2], [5.29, 0.1, 10.17], [5.01, 8.6, 7.85], [4.16, 10.03, 1.44], [5.06, 0.51, 3.95], [8.68, 6.27, 8.2], [7.9, 8.44, 6.95], [7.28, 5.7, 4.69], [8.77, 8.68, 2.99], [7.99, 1.19, 9.38], [2.31, 5.49, 4.05], [0.8, 4.52, 9.39], [5.67, 6.3, 9.2], [4.35, 8.38, 10.38], [6.68, 3.65, 6.27], [9.88, 3.47, 7.82], [8.49, 3.9, 2.38], [0.15, 4.41, 1.67], [4.05, 4.52, 6.72], [10.53, 10.1, 1.02], [6.56, 2.6, 0.99], [8.6, 7.68, 0.32], [10.32, 4.41, 4.22], [2.39, 10.67, 3.77], [1.71, 0.82, 1.06], [10.4, 8.37, 8.01], [2.77, 7.33, 7.26], [2.31, 3.28, 0.51], [1.01, 5.38, 6.53]], "Si": [[5.43, 7.86, 9.26], [4.12, 7.99, 6.59], [3.37, 6.15, 3.02], [9.15, 7.53, 7.26], [9.97, 0.8, 5.46], [4.23, 10.02, 10.81], [10.35, 3.64, 9.31], [2.1, 2.24, 1.76], [9.91, 4.69, 2.69], [7.95, 9.07, 10.75], [4.29, 1.92, 3.85], [10.81, 9.92, 7.61], [7.93, 2.44, 1.88]], "Zr": [[1.33, 5.24, 0.32], [9.66, 0.52, 10.51], [2.42, 0.04, 5.85], [7.77, 5.58, 9.97], [4.19, 9.55, 3.36], [6.35, 1.96, 10.07], [4.3, 2.52, 7.26], [0.63, 10.86, 2.68], [7.69, 10.27, 3.23], [5.51, 5.04, 5.21], [2.37, 5.08, 7.88], [6.91, 1.82, 5.18], [10.28, 8.09, 1.7]]}}, "density": {"method": "The volume that VASP's r²SCAN+rVV10 gave after the learned potential's quench.", "known_error": "It was 4% from the measured density (root mean square) in 45 oxide glasses and dense films.", "g_per_cm3": 4.65}, "thermal_conductivity": {"method": "Calculated by the harmonic theory of Allen and Feldman, in r²SCAN+rVV10 without spin, by our plane-wave PAW DFT code. That relaxed the cell's atoms again at its volume, to 0.003 eV/Å, and found its force constants by perturbation theory, at 500 eV and Γ. They were interpolated to 4×4×4 wavevectors, with the long-ranged forces of the Born charges. A mode's diffusivity sums its couplings to the others by the heat flux, and we gave that sum's delta function a Gaussian's standard deviation of 1.2 meV, which is four spacings of the lower half of the modes. The modes have Bose–Einstein statistics, and the structure is frozen at every temperature. Anharmonicity, the long free paths of sound waves, any electrons' heat and a film's interfaces are left out.", "known_error": "It usually reads low, and it failed its check on films. For about 55 bulk oxide glasses at room temperature, it gave a median 0.8 of the measured value, and 0.65 to 1.1 for eight in ten. About a quarter of those were measured as diffusivities, which we multiplied by our own heat capacities. For 19 oxide and nitride films the median was 0.8 too, but that range was 0.5 to 1.6, and it predicted the changes between one laboratory's films no better than assuming none. In–Zn and In–Ga–Zn oxides read 0.45 to 0.75, and no oxide of Hf or Zr could be checked. Other temperatures are nearly unchecked, and the cold values can be much lower still, as Si₃N₄'s was at 100 K.", "at_300_k_w_per_m_k": 0.756, "along_x_y_and_z_at_300_k_w_per_m_k": [0.753, 0.822, 0.694], "by_temperature_w_per_m_k": {"100 K": 0.398, "150 K": 0.539, "200 K": 0.637, "250 K": 0.706, "300 K": 0.756, "400 K": 0.821, "500 K": 0.859, "600 K": 0.882}}, "dielectric_response": {"method": "Perturbation theory in r²SCAN+rVV10 by our DFT code, on a shifted 2×2×2 mesh, with the ions' part from the harmonic modes at Γ. One soft mode can dominate that part in a cell.", "known_error": "These weren't themselves checked against measurements. In 356 oxide cells both constants were a median 2% above those of a method in VASP, whose static constant erred by about 25% against measured oxides. That one was 1.6 to 1.8 times too high for five of nine films with much La or Zr, and only 0.4 to 0.6 of the four highest measured constants, those of Nb₂O₅, SrTa₂O₆, LaLuO₃ and a bismuth borate.", "electronic_dielectric_constant": 3.64, "static_dielectric_constant": 15.7, "mean_born_charges_e": {"La": 4.19, "O": -2.23, "Si": 3.48, "Zr": 4.91}}, "run_times": ["r²SCAN+rVV10 relaxation, perturbation theory with a field and Allen–Feldman sums in our DFT code (98 atoms): 524 s on 16 vCPUs (AMD EPYC)."]}